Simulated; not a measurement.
{"formula": "Rb2Tl3PuO6", "space_group": "C2/m", "property": "Bader charges", "method": {"name": "r²SCAN+U (U = 1 eV on Pu), with Bader's analysis of the density", "program": "our DFT code", "known_error": "In our tests on over 100 crystals, our DFT code's and VASP's mean charges of an element differed by 0.01 e in the median, and by about 0.3 e at most, in perchlorates, where our DFT code's match a calculation with all the electrons."}, "notes": ["Sites are numbered by element in the order of the structure's list, and are given only where an element's atoms differ by 0.05 e or more.", "A Bader charge is not an oxidation state: in a salt it's usually smaller, and in an alloy it also counts how the atoms share the space.", "Our own script averages the atoms' charges, and gives any maximum of the density on a bond between two like atoms of a non-metal or metalloid to those atoms.", "The values leave out spin–orbit coupling.", "The remaining notes are on the crystal's structure and ground state.", "With spin–orbit coupling a gap in r²SCAN+U is usually too narrow, so it needn't be nearer the real one than the gap without.", "r²SCAN+U can choose the wrong magnetic order, or give one to a crystal that really has none."], "caution": "The crystal's structure or ground state is in some doubt; see the notes after the results.", "values": {"mean_charges_e": {"Rb": 0.84, "Tl": 0.68, "Pu": 2.69, "O": -1.07}, "charges_of_unlike_sites_e": {"Tl1": 0.74, "Tl2": 0.65, "O1": -1.15, "O2": -1.03}, "mean_basin_volumes_Å3": {"Rb": 25.0, "Tl": 30.4, "Pu": 13.2, "O": 15.0}}, "structure": {"cell": {"a": 6.752, "b": 12.044, "c": 6.355, "beta": 108.85}, "sites": [["Rb", "4g", 0, 0.1716, 0], ["Tl", "2c", 0, 0, 0.5], ["Tl", "4h", 0, 0.3516, 0.5], ["Pu", "2b", 0, 0.5, 0], ["O", "4i", 0.3278, 0, 0.2387], ["O", "8j", 0.1839, 0.3864, 0.1757]], "relaxed_in": "r²SCAN+U (U = 1 eV on Pu)", "starting_structure": "a calculated one from the Alexandria database"}, "ground_state": {"method": "r²SCAN+U", "program": "our DFT code", "energy_above_hull_meV_per_atom": 49, "magnetic_order": "antiferromagnetic", "kind_of_order_is_decided_in_this_method": false}, "notes_on_the_results": {"notes": ["The remaining notes are on the crystal's structure and ground state.", "The ground state's moments on plutonium are the spins alone, without the orbital moments that spin–orbit coupling brings. The real moments on plutonium, and their order, may be quite different, or they may vanish.", "The magnetic order is undecided, since the lowest states are too close to rank with confidence.", "The gap depends on the order: in r²SCAN+U and on the same k-points, another state, with a net moment of 1.0 μB per formula unit, has a gap that is 0.08 eV narrower."]}, "run_times": {"this_property": ["Our DFT code, r²SCAN+U single point with Bader charges (24 atoms, 96 k-points, spin-polarised): 77 s on 16 vCPUs (Intel Xeon)."]}}